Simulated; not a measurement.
{"formula": "BaSr2Au4", "space_group": "I-42d", "property": "optical response and colour of a metal", "method": {"name": "r²SCAN", "program": "dft", "known_error": "In our tests on 21 metals, its reflectance near 633 nm missed the measured one by 4 percentage points in the median, but by 19 to 28 in copper, TiN and AuAl₂, and in an earlier test by 38 in VN."}, "notes": ["The spectrum is that of independent particles, without local fields or spin–orbit coupling. The free electrons' damping isn't calculated, but taken as 0.1 eV. The transitions between bands are smeared by 0.1 eV, and their lifetimes, which would smooth peaks and dips, are left out.", "A reflectance is a flat surface's at normal incidence, and the colour is that of its mirror reflection in daylight. They and ε are means over polarisations. The film is free-standing and has that mean ε, and the sunlight is AM1.5G. The sphere is far smaller than the wavelength, and a value for a range is a mean over photon energy. The dip is the lowest clear local minimum from 390 to 750 nm, and its place is only rough.", "r²SCAN puts the filled d bands of Au too high, so any transitions from them begin too low, in a true metal by some tenths of an eV.", "The lowest plasmon is taken as the first energy at which ε₁ rises through zero with an ε₂ under 2, or under 5 if that zero is sharp. The strongest peak of energy loss can lie far higher. Over 8 eV ε₁ often grazes zero, so the plasmon can be many eV wide, and another zero could have counted. Its energy hasn't been tested against measurement."], "caution": "The crystal's structure or ground state is in some doubt; see the notes after the results.", "structure": {"cell": {"a": 9.295, "c": 9.611}, "sites": [["Ba", "4a", 0, 0, 0], ["Sr", "8d", 0.3565, 0.25, 0.125], ["Au", "16e", 0.0893, 0.1462, 0.3099]], "relaxed_in": "r²SCAN", "starting_structure": "a calculated one from the Alexandria database"}, "values": {"unscreened_plasma_energy_of_free_electrons_eV": 2.45, "polarisation_of_plasmon_and_onset": "none, as they are those of the mean ε", "lowest_plasmon_eV": 9.05, "interband_onset_eV": null, "reflectance_percent": {"450 nm": 32, "550 nm": 25, "633 nm": 25, "650 nm": 29}, "permittivity_at_633_nm": {"ε1": 0.93, "ε2": 4.0}, "dip_in_reflectance": {"wavelength_nm": 600, "reflectance_percent": 24}, "interband_ε2": {"0.5 eV": 50, "0.75 eV": 38, "1 eV": 21, "1.25 eV": 16, "1.5 eV": 8.8, "2 eV": 4.2, "3 eV": 9.6, "5 eV": 5.3}, "colour_CIELAB": {"L*": 58, "a*": 3, "b*": -9, "C*": 10}, "sunlight_absorbed_by_an_opaque_piece_percent": 51, "daylight_through_a_10_nm_film_percent": 58, "width_of_hyperbolic_range_eV": 0.0, "absorption_of_a_small_sphere_in_water_um2_per_um3": {"400 to 700 nm": 22, "700 to 1350 nm": 13}, "mean_interband_ε2_from_800_to_2500_nm": 25}, "ground_state": {"method": "r²SCAN", "program": "dft", "energy_above_hull_meV_per_atom": 70, "magnetic_order": "none"}, "notes_on_the_results": {"notes": ["The free electrons' plasma energy is 2.45 eV (2.4 across c and 2.5 along c). The mean ε₁ first rises through zero at 1.90 eV, but with an ε₂ of 3.8 that is too damped to count as a plasmon. With such a loss a zero counts only if its width is under a fifth of its energy, and this one's width is 0.39 eV. The lowest zero that is sharp, or has little loss, is the plasmon at 9.05 eV. By axis, the lowest plasmons are: 1.87 eV across c and none under 8 eV (a zero at 2.01 eV is too damped) along c.", "Up to 8 eV, the mean ε₂ of the transitions between bands has a local peak of 9.6 at 3.0 eV. It is already over 1 at 0.3 eV, the lowest energy that is looked at, so no onset is given. A clear window, in which it stays under 1 just above the plasmon, is looked for only where the plasmon lies under 5 eV.", "At 633 nm, by axis, ε is 1.7 + 4.5i across c and −0.64 + 3.1i along c. Depending on the polarisation, it reflects 23% across c and 30% along c, a contrast of 7 points.", "Between 0.5 and 5 eV, a small sphere of it in water absorbs with its most prominent peak at 1.80 eV, where its cross-section for each volume is 44 μm² per μm³ and ε is −3.8 + 3.6i for the polarisation that absorbs most. By 5 eV that cross-section has risen further, to 69. The sphere's plasmon needs ε₁ near −3.5 and a small ε₂.", "From 3.21 eV to 4.44 eV, ε₁ is negative for one polarisation and positive for another, and that is the widest of several such stretches. But to count as hyperbolic it has to be larger in size than ε₂ in both, and no such range is 0.05 eV wide. Within that stretch it comes nearest at 3.88 eV, where ε is −1.3 + 5.9i across c and 1.9 + 5.6i along c.", "The remaining notes are on the crystal's structure and ground state.", "The crystal lies 70 meV per atom above another structure of this formula, one built by analogy with a form of BaSr₂Ag₄, in space group Immm."]}, "run_times": {"this_property": ["r²SCAN single point with independent-particle optics (14 atoms, 192 k-points, 48-point k-mesh for the optics, 251 bands, k·p interpolation between the k-points): 4.3 min on 4 vCPUs (Intel Xeon)."]}}